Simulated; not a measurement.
{"material": "amorphous Sc₀.₆Ti₀.₄O₁.₇ on Si", "family": "amorphous insulators on silicon, germanium and other cubic channels", "design": {"channel": "Si", "host": "Sc", "guest": "Ti", "share": 0.4, "nitrogen": 0}, "what": "one periodic stack of amorphous Sc₀.₆Ti₀.₄O₁.₇ and Si(001), with two interfaces", "formula": "Sc26Ti17O89Si88", "method": "A stack is periodic, with two abrupt interfaces on Si(001), and has no native oxide, interlayer, hydrogen or fixed charge. The insulator has just enough extra anions to take the electrons of the faces' cut bonds. The insulator was melted and quenched between the faces by the learned potential PET-MAD, with every mass set to 25 u, under restraints that keep the channel whole, its back bonds free of anions, the anions apart and the film unpolarised. Then r²SCAN relaxed it for up to about eight steps at one k-point, with the channel's inner planes held, and lined up the two sides by the potentials at their atoms. The insulator's edges are medians over 6 cells of the glass alone, which PET-MAD quenched and r²SCAN relaxed. They are from PBE0 with 1/ε∞ of exact exchange, in one snapshot of PET-MAD's zero-point and 300 K vibrations. The channel's edges are HSE06's at r²SCAN's lattice, with the valence edge raised as spin–orbit coupling raises r²SCAN's. The code is our DFT code, but for the channel's lattice and spin–orbit shift and the glass's ε∞, which are VASP's.", "check_against_measurements": {"summary": "This method failed its check, against internal photoemission from one group on 12 channels and photoemission from seven groups on silicon. Between channels, a change in the insulator's conduction edge over the channel's valence edge was 0.68 eV off (root mean square), where 0.5 was allowed and predicting no change gives 0.70. A change of insulator was 0.69 eV off for electrons, against 0.64, and 0.87 for holes, against 0.92. Without silica, both were about twice as far off as predicting no change. Against internal photoemission, the conduction edges of insulators other than silica lay 0.5 eV too low on silicon, on average, and 0.5 eV too high on germanium. Barriers for holes were 0.7 eV too high on average, and Al₂O₃'s and HfO₂'s on silicon 0.9 to 2.3 eV too high. Nine of the alloy channels weren't compared, SiGe among them. The channel's gap, which the barrier for electrons subtracts, is unchecked, as are the density, the permittivity and the bonds.", "properties": {}}, "caveats": ["The potential feels no long-range field, and it sets where the ions near the interface end up, and so the interface's dipole. Melting eight pairs again in r²SCAN moved their mean barriers by up to 0.7 eV, and the standard errors leave that out.", "A stack has a gap if r²SCAN gives it over 0.3 eV at its one k-point. The others are averaged in, and the mean is unsound if they are the majority.", "By our own rule, a cell is partly crystallised if its cations' strongest Bragg peak is over half a perfect crystal's. Glassy ones have 0.15 to 0.4 of it, and some lie between.", "The hybrid's gaps of these glasses can miss those of real films by about 2 eV either way. Silica's is 9.9 eV against a measured 8.9 (Afanas'ev and Stesmans, 2000)."], "against_photoemission": "This very pair wasn't compared. In the check's Sc₂O₃ on Si, the insulator's conduction edge over the channel's valence edge is 0.33 eV below one group's measured value, and the barrier for holes is 0.51 eV above what follows from that group's gap of the insulator. This design may miss by another amount.", "this_stack": {"electron_barrier_ev": 0.697, "hole_barrier_ev": 3.419, "r2scan_gap_at_one_k_point_ev": 0.491}, "mean_of_all_stacks": {"electron_barrier_ev": 0.532, "hole_barrier_ev": 3.584, "percent_with_a_gap": 70.0}, "partly_crystallised": false, "strongest_bragg_peak_of_the_cations": 0.264, "mean_atom_of_the_channel_faces": {"bonds_to_insulator_anions": 2.0, "bonds_to_insulator_cations": 0.0, "bonds_along_the_face": 0.0, "share_with_under_four_bonds": 0.0}, "largest_force_left_ev_angstrom": 0.036, "quench_ps": 14.1, "structure_from_learned_potential": {"lattice_angstrom": [[10.88, 0.0, 0.0], [0.0, 10.88, 0.0], [0.0, 0.0, 30.459]], "sites_fractional": [["Si", 0.014, 0.0142, 0.4451], ["Si", 0.2314, 0.2224, 0.45], ["Si", 0.9739, 0.4836, 0.4472], ["Si", 0.2626, 0.7671, 0.454], ["Si", 0.47, 0.9775, 0.4531], ["Si", 0.768, 0.2788, 0.4449], ["Si", 0.5149, 0.5205, 0.448], ["Si", 0.7223, 0.7255, 0.4513], ["Si", 0.1252, 0.3739, 0.4061], ["Si", 0.3744, 0.1202, 0.4042], ["Si", 0.1239, 0.8685, 0.4039], ["Si", 0.3721, 0.63, 0.4051], ["Si", 0.6229, 0.3816, 0.4013], ["Si", 0.8723, 0.128, 0.4026], ["Si", 0.6174, 0.8728, 0.4068], ["Si", 0.8666, 0.6254, 0.4031], ["Si", 0.0022, 0.2503, 0.3581], ["Si", 0.248, 0.9975, 0.3582], ["Si", 0.997, 0.7476, 0.3586], ["Si", 0.2498, 0.5001, 0.36], ["Si", 0.4984, 0.2489, 0.3589], ["Si", 0.7456, 0.9972, 0.36], ["Si", 0.4979, 0.7511, 0.3585], ["Si", 0.7487, 0.5012, 0.3562], ["Si", 0.125, 0.125, 0.3125], ["Si", 0.375, 0.375, 0.3125], ["Si", 0.125, 0.625, 0.3125], ["Si", 0.375, 0.875, 0.3125], ["Si", 0.625, 0.125, 0.3125], ["Si", 0.875, 0.375, 0.3125], ["Si", 0.625, 0.625, 0.3125], ["Si", 0.875, 0.875, 0.3125], ["Si", 0.0, 0.0, 0.2679], ["Si", 0.25, 0.25, 0.2679], ["Si", 0.0, 0.5, 0.2679], ["Si", 0.25, 0.75, 0.2679], ["Si", 0.5, 0.0, 0.2679], ["Si", 0.75, 0.25, 0.2679], ["Si", 0.5, 0.5, 0.2679], ["Si", 0.75, 0.75, 0.2679], ["Si", 0.125, 0.375, 0.2232], ["Si", 0.375, 0.125, 0.2232], ["Si", 0.125, 0.875, 0.2232], ["Si", 0.375, 0.625, 0.2232], ["Si", 0.625, 0.375, 0.2232], ["Si", 0.875, 0.125, 0.2232], ["Si", 0.625, 0.875, 0.2232], ["Si", 0.875, 0.625, 0.2232], ["Si", 0.0, 0.25, 0.1786], ["Si", 0.25, 0.0, 0.1786], ["Si", 0.0, 0.75, 0.1786], ["Si", 0.25, 0.5, 0.1786], ["Si", 0.5, 0.25, 0.1786], ["Si", 0.75, 0.0, 0.1786], ["Si", 0.5, 0.75, 0.1786], ["Si", 0.75, 0.5, 0.1786], ["Si", 0.125, 0.125, 0.1339], ["Si", 0.375, 0.375, 0.1339], ["Si", 0.125, 0.625, 0.1339], ["Si", 0.375, 0.875, 0.1339], ["Si", 0.625, 0.125, 0.1339], ["Si", 0.875, 0.375, 0.1339], ["Si", 0.625, 0.625, 0.1339], ["Si", 0.875, 0.875, 0.1339], ["Si", 0.0082, 0.9963, 0.0891], ["Si", 0.2482, 0.2508, 0.0889], ["Si", 0.0007, 0.4985, 0.0868], ["Si", 0.2508, 0.7501, 0.0864], ["Si", 0.502, 0.9988, 0.0891], ["Si", 0.7526, 0.2476, 0.0884], ["Si", 0.4953, 0.5026, 0.0889], ["Si", 0.754, 0.7461, 0.0898], ["Si", 0.1254, 0.372, 0.0408], ["Si", 0.3743, 0.1231, 0.0456], ["Si", 0.1294, 0.8757, 0.0399], ["Si", 0.3774, 0.6289, 0.0398], ["Si", 0.6188, 0.3708, 0.0466], ["Si", 0.8899, 0.1265, 0.0455], ["Si", 0.6341, 0.876, 0.0459], ["Si", 0.8734, 0.6225, 0.0421], ["Si", 0.0308, 0.2189, 0.9948], ["Si", 0.2476, 0.0188, 0.995], ["Si", 0.9762, 0.7714, 0.9978], ["Si", 0.2671, 0.4809, 0.9968], ["Si", 0.4768, 0.2651, 0.0006], ["Si", 0.7809, 0.9877, 0.0034], ["Si", 0.5385, 0.7315, 0.9991], ["Si", 0.7248, 0.506, 0.0013], ["O", 0.206, 0.7178, 0.5007], ["O", 0.6236, 0.2129, 0.796], ["Ti", 0.6717, 0.3865, 0.5857], ["Sc", 0.282, 0.356, 0.6657], ["O", 0.9005, 0.2103, 0.7985], ["O", 0.9829, 0.7474, 0.5638], ["O", 0.7718, 0.9938, 0.7441], ["O", 0.9927, 0.9996, 0.5795], ["Ti", 0.4669, 0.6938, 0.8935], ["O", 0.4429, 0.2623, 0.676], ["O", 0.5447, 0.4359, 0.7379], ["O", 0.4879, 0.0169, 0.7348], ["Sc", 0.5349, 0.0036, 0.9503], ["O", 0.584, 0.978, 0.892], ["Ti", 0.1488, 0.8207, 0.7287], ["O", 0.984, 0.9739, 0.496], ["O", 0.8246, 0.805, 0.7034], ["O", 0.2222, 0.5061, 0.947], ["O", 0.1879, 0.6986, 0.6007], ["O", 0.1379, 0.1235, 0.777], ["O", 0.1637, 0.7119, 0.7736], ["O", 0.296, 0.7796, 0.6759], ["O", 0.3617, 0.8767, 0.466], ["O", 0.8123, 0.0722, 0.6435], ["O", 0.371, 0.2316, 0.7761], ["Ti", 0.4205, 0.8812, 0.6936], ["O", 0.225, 0.28, 0.8941], ["Sc", 0.3577, 0.3732, 0.535], ["O", 0.6957, 0.203, 0.8762], ["O", 0.0867, 0.6801, 0.6909], ["O", 0.7602, 0.8012, 0.6026], ["Sc", 0.2979, 0.1209, 0.7307], ["O", 0.2077, 0.4771, 0.5506], ["O", 0.7574, 0.4181, 0.9604], ["O", 0.516, 0.0751, 0.5956], ["O", 0.1208, 0.5865, 0.848], ["O", 0.9439, 0.2698, 0.6292], ["O", 0.8725, 0.8782, 0.9849], ["Sc", 0.1176, 0.8767, 0.6077], ["Sc", 0.7487, 0.6166, 0.8302], ["O", 0.075, 0.9157, 0.6685], ["Sc", 0.9505, 0.5719, 0.7146], ["O", 0.7649, 0.2592, 0.5696], ["O", 0.7272, 0.5405, 0.5732], ["Sc", 0.7087, 0.8704, 0.8536], ["O", 0.4049, 0.7896, 0.8462], ["O", 0.3284, 0.9895, 0.9505], ["O", 0.439, 0.5333, 0.8925], ["Ti", 0.8634, 0.628, 0.592], ["O", 0.901, 0.6646, 0.7718], ["Sc", 0.4293, 0.8909, 0.7922], ["O", 0.1282, 0.8289, 0.8721], ["O", 0.1388, 0.3511, 0.8149], ["Sc", 0.1178, 0.0848, 0.5323], ["O", 0.5962, 0.9807, 0.8088], ["Sc", 0.2856, 0.9008, 0.8858], ["O", 0.5664, 0.8709, 0.6616], ["O", 0.9712, 0.25, 0.9466], ["Ti", 0.8506, 0.2554, 0.6814], ["Sc", 0.8661, 0.8818, 0.5397], ["O", 0.2691, 0.2396, 0.5022], ["O", 0.4573, 0.7581, 0.7419], ["Ti", 0.9927, 0.0667, 0.8059], ["O", 0.4387, 0.2825, 0.8562], ["Sc", 0.0272, 0.7461, 0.827], ["Ti", 0.5829, 0.3289, 0.6922], ["Sc", 0.9195, 0.9798, 0.6926], ["O", 0.515, 0.0393, 0.4979], ["Sc", 0.0531, 0.2943, 0.751], ["O", 0.8741, 0.3773, 0.4616], ["O", 0.6852, 0.4372, 0.8206], ["Ti", 0.2081, 0.6278, 0.6541], ["Sc", 0.6685, 0.9723, 0.6154], ["O", 0.9508, 0.1566, 0.7118], ["Sc", 0.2617, 0.1974, 0.83], ["O", 0.8712, 0.7115, 0.8594], ["O", 0.7816, 0.7855, 0.4946], ["O", 0.5226, 0.8045, 0.9529], ["O", 0.1483, 0.4682, 0.6426], ["O", 0.1909, 0.2576, 0.7067], ["Sc", 0.3743, 0.3663, 0.9118], ["O", 0.0281, 0.5535, 0.49], ["O", 0.8731, 0.349, 0.8751], ["Ti", 0.6354, 0.0784, 0.7557], ["O", 0.3397, 0.534, 0.6853], ["O", 0.0617, 0.1138, 0.8569], ["Sc", 0.4841, 0.3684, 0.7979], ["O", 0.1247, 0.1143, 0.4613], ["O", 0.7548, 0.0303, 0.5591], ["O", 0.2782, 0.261, 0.6043], ["O", 0.0115, 0.9042, 0.754], ["O", 0.0204, 0.2217, 0.553], ["O", 0.24, 0.0093, 0.5795], ["Ti", 0.8905, 0.1467, 0.588], ["Sc", 0.6147, 0.1489, 0.535], ["Ti", 0.1102, 0.6164, 0.5376], ["O", 0.09, 0.4827, 0.7478], ["O", 0.9822, 0.5178, 0.5753], ["O", 0.377, 0.3747, 0.9849], ["O", 0.6855, 0.2071, 0.7111], ["Sc", 0.1571, 0.6578, 0.9115], ["O", 0.8938, 0.3875, 0.7135], ["Sc", 0.7874, 0.2644, 0.9302], ["O", 0.6971, 0.2206, 0.4853], ["Ti", 0.8301, 0.8266, 0.7647], ["O", 0.3536, 0.5104, 0.7856], ["O", 0.1393, 0.1193, 0.9839], ["Ti", 0.4609, 0.5908, 0.7226], ["Ti", 0.7662, 0.2924, 0.831], ["O", 0.2802, 0.9274, 0.7446], ["O", 0.4409, 0.4584, 0.4881], ["O", 0.716, 0.0706, 0.9652], ["O", 0.5286, 0.3268, 0.562], ["Sc", 0.0817, 0.371, 0.59], ["O", 0.6282, 0.615, 0.9872], ["O", 0.6305, 0.7082, 0.8733], ["Ti", 0.3538, 0.1026, 0.612], ["O", 0.6848, 0.3673, 0.6463], ["O", 0.8801, 0.9291, 0.8201], ["O", 0.6206, 0.619, 0.465], ["Sc", 0.7052, 0.7281, 0.6622], ["O", 0.5779, 0.6127, 0.6838], ["Ti", 0.1868, 0.5195, 0.7959], ["Sc", 0.5378, 0.1193, 0.8503], ["O", 0.3143, 0.7427, 0.9208], ["O", 0.3557, 0.0325, 0.8403], ["O", 0.0379, 0.7071, 0.9565], ["O", 0.5043, 0.208, 0.9517], ["O", 0.3408, 0.0311, 0.6655], ["O", 0.6967, 0.7704, 0.7942], ["Sc", 0.0505, 0.2888, 0.8792], ["O", 0.8546, 0.6064, 0.6507]]}, "structure_after_r2scan": {"lattice_angstrom": [[10.88, 0.0, 0.0], [0.0, 10.88, 0.0], [0.0, 0.0, 30.459]], "sites_fractional": [["Si", 0.0126, 0.0191, 0.4429], ["Si", 0.2296, 0.2275, 0.4483], ["Si", 0.9726, 0.4872, 0.4459], ["Si", 0.2628, 0.7728, 0.452], ["Si", 0.4697, 0.982, 0.4507], ["Si", 0.7688, 0.2832, 0.4431], ["Si", 0.5133, 0.5254, 0.4455], ["Si", 0.7194, 0.7297, 0.4495], ["Si", 0.1246, 0.3786, 0.4056], ["Si", 0.3733, 0.1248, 0.4035], ["Si", 0.1224, 0.8718, 0.4033], ["Si", 0.37, 0.6337, 0.404], ["Si", 0.6222, 0.3844, 0.4007], ["Si", 0.8707, 0.131, 0.4014], ["Si", 0.6168, 0.8766, 0.4058], ["Si", 0.8654, 0.629, 0.4029], ["Si", 0.0029, 0.2519, 0.3576], ["Si", 0.2485, 0.9993, 0.3578], ["Si", 0.9973, 0.7482, 0.3581], ["Si", 0.2503, 0.5015, 0.3591], ["Si", 0.4997, 0.2504, 0.3582], ["Si", 0.7462, 0.9981, 0.359], ["Si", 0.4985, 0.7526, 0.3578], ["Si", 0.7494, 0.5025, 0.3559], ["Si", 0.125, 0.125, 0.3125], ["Si", 0.375, 0.375, 0.3125], ["Si", 0.125, 0.625, 0.3125], ["Si", 0.375, 0.875, 0.3125], ["Si", 0.625, 0.125, 0.3125], ["Si", 0.875, 0.375, 0.3125], ["Si", 0.625, 0.625, 0.3125], ["Si", 0.875, 0.875, 0.3125], ["Si", 0.0, 0.0, 0.2679], ["Si", 0.25, 0.25, 0.2679], ["Si", 0.0, 0.5, 0.2679], ["Si", 0.25, 0.75, 0.2679], ["Si", 0.5, 0.0, 0.2679], ["Si", 0.75, 0.25, 0.2679], ["Si", 0.5, 0.5, 0.2679], ["Si", 0.75, 0.75, 0.2679], ["Si", 0.125, 0.375, 0.2232], ["Si", 0.375, 0.125, 0.2232], ["Si", 0.125, 0.875, 0.2232], ["Si", 0.375, 0.625, 0.2232], ["Si", 0.625, 0.375, 0.2232], ["Si", 0.875, 0.125, 0.2232], ["Si", 0.625, 0.875, 0.2232], ["Si", 0.875, 0.625, 0.2232], ["Si", 0.0, 0.25, 0.1786], ["Si", 0.25, 0.0, 0.1786], ["Si", 0.0, 0.75, 0.1786], ["Si", 0.25, 0.5, 0.1786], ["Si", 0.5, 0.25, 0.1786], ["Si", 0.75, 0.0, 0.1786], ["Si", 0.5, 0.75, 0.1786], ["Si", 0.75, 0.5, 0.1786], ["Si", 0.125, 0.125, 0.1339], ["Si", 0.375, 0.375, 0.1339], ["Si", 0.125, 0.625, 0.1339], ["Si", 0.375, 0.875, 0.1339], ["Si", 0.625, 0.125, 0.1339], ["Si", 0.875, 0.375, 0.1339], ["Si", 0.625, 0.625, 0.1339], ["Si", 0.875, 0.875, 0.1339], ["Si", 0.0107, 0.9933, 0.0895], ["Si", 0.2487, 0.2502, 0.0889], ["Si", 0.0021, 0.4969, 0.0869], ["Si", 0.2533, 0.7479, 0.0863], ["Si", 0.5034, 0.9972, 0.0887], ["Si", 0.7533, 0.2464, 0.0892], ["Si", 0.4968, 0.5012, 0.0895], ["Si", 0.7549, 0.7443, 0.0893], ["Si", 0.1253, 0.369, 0.0398], ["Si", 0.3764, 0.1241, 0.0457], ["Si", 0.1333, 0.8737, 0.0398], ["Si", 0.3805, 0.6252, 0.0394], ["Si", 0.6209, 0.3707, 0.0478], ["Si", 0.8877, 0.1211, 0.0468], ["Si", 0.6337, 0.8735, 0.0442], ["Si", 0.8744, 0.6185, 0.042], ["Si", 0.0273, 0.2109, 0.9967], ["Si", 0.2493, 0.0207, 0.9957], ["Si", 0.9806, 0.7658, 0.9994], ["Si", 0.2734, 0.4744, 0.997], ["Si", 0.4849, 0.263, 0.0015], ["Si", 0.7876, 0.9802, 0.0025], ["Si", 0.5409, 0.7247, 0.9977], ["Si", 0.7261, 0.5013, 0.0013], ["O", 0.205, 0.723, 0.499], ["O", 0.6113, 0.2219, 0.7975], ["Ti", 0.662, 0.4013, 0.5859], ["Sc", 0.2779, 0.3691, 0.6646], ["O", 0.8898, 0.2107, 0.7975], ["O", 0.9765, 0.7617, 0.5615], ["O", 0.7625, 0.0057, 0.7433], ["O", 0.9812, 0.0152, 0.5774], ["Ti", 0.4626, 0.7014, 0.8929], ["O", 0.4377, 0.2803, 0.6814], ["O", 0.5333, 0.4614, 0.7407], ["O", 0.4832, 0.0331, 0.7331], ["Sc", 0.542, 0.9969, 0.9523], ["O", 0.5769, 0.9776, 0.8918], ["Ti", 0.1393, 0.8396, 0.7283], ["O", 0.9793, 0.9823, 0.4941], ["O", 0.8197, 0.8198, 0.7012], ["O", 0.2299, 0.5053, 0.9468], ["O", 0.1789, 0.7087, 0.5997], ["O", 0.1308, 0.1332, 0.7737], ["O", 0.145, 0.7494, 0.776], ["O", 0.3004, 0.7897, 0.6726], ["O", 0.3636, 0.8795, 0.4644], ["O", 0.7992, 0.0896, 0.6414], ["O", 0.3612, 0.2413, 0.7771], ["Ti", 0.4149, 0.8984, 0.6913], ["O", 0.212, 0.2887, 0.8926], ["Sc", 0.3509, 0.3852, 0.5328], ["O", 0.6856, 0.2038, 0.8767], ["O", 0.0869, 0.6933, 0.6922], ["O", 0.7541, 0.82, 0.6007], ["Sc", 0.2944, 0.1369, 0.7295], ["O", 0.2014, 0.4866, 0.55], ["O", 0.7567, 0.4096, 0.961], ["O", 0.5047, 0.0885, 0.5918], ["O", 0.1033, 0.5923, 0.85], ["O", 0.9345, 0.2841, 0.6277], ["O", 0.88, 0.8727, 0.9843], ["Sc", 0.1036, 0.8861, 0.6032], ["Sc", 0.7435, 0.6248, 0.8257], ["O", 0.0636, 0.9256, 0.6635], ["Sc", 0.9491, 0.5841, 0.715], ["O", 0.7547, 0.2758, 0.5682], ["O", 0.7195, 0.5557, 0.5745], ["Sc", 0.7036, 0.8721, 0.8531], ["O", 0.3967, 0.7997, 0.8459], ["O", 0.332, 0.9924, 0.9511], ["O", 0.4337, 0.5415, 0.8896], ["Ti", 0.8596, 0.6418, 0.5905], ["O", 0.8915, 0.6749, 0.7709], ["Sc", 0.4193, 0.9009, 0.7923], ["O", 0.122, 0.8314, 0.8758], ["O", 0.119, 0.3481, 0.8146], ["Sc", 0.1072, 0.0976, 0.5302], ["O", 0.5861, 0.9881, 0.8081], ["Sc", 0.2807, 0.9067, 0.8873], ["O", 0.5615, 0.8854, 0.6595], ["O", 0.9581, 0.2358, 0.9491], ["Ti", 0.8399, 0.2696, 0.6798], ["Sc", 0.856, 0.8951, 0.5372], ["O", 0.2645, 0.2473, 0.5009], ["O", 0.4565, 0.7713, 0.7396], ["Ti", 0.9881, 0.073, 0.8022], ["O", 0.4282, 0.286, 0.8583], ["Sc", 0.0168, 0.7568, 0.8308], ["Ti", 0.5779, 0.3491, 0.6953], ["Sc", 0.9115, 0.9929, 0.6893], ["O", 0.5151, 0.0458, 0.4954], ["Sc", 0.0435, 0.3028, 0.7485], ["O", 0.8745, 0.3803, 0.4609], ["O", 0.6876, 0.443, 0.821], ["Ti", 0.2046, 0.642, 0.6534], ["Sc", 0.6582, 0.9882, 0.6128], ["O", 0.9417, 0.1705, 0.7092], ["Sc", 0.2484, 0.202, 0.8302], ["O", 0.8538, 0.7252, 0.8593], ["O", 0.7763, 0.7923, 0.4931], ["O", 0.5244, 0.7961, 0.9507], ["O", 0.143, 0.4816, 0.6424], ["O", 0.1845, 0.2719, 0.7055], ["Sc", 0.3585, 0.3833, 0.9105], ["O", 0.0244, 0.5594, 0.4891], ["O", 0.8681, 0.3398, 0.8767], ["Ti", 0.6269, 0.0902, 0.7569], ["O", 0.3387, 0.5465, 0.6825], ["O", 0.062, 0.1096, 0.8542], ["Sc", 0.4723, 0.3766, 0.8008], ["O", 0.1223, 0.1198, 0.4593], ["O", 0.7468, 0.0461, 0.557], ["O", 0.2744, 0.2699, 0.6044], ["O", 0.0017, 0.9314, 0.7479], ["O", 0.0112, 0.2363, 0.5517], ["O", 0.229, 0.0188, 0.576], ["Ti", 0.88, 0.1619, 0.5861], ["Sc", 0.6067, 0.1622, 0.5322], ["Ti", 0.1058, 0.6266, 0.5357], ["O", 0.0816, 0.4929, 0.7494], ["O", 0.9759, 0.5303, 0.5742], ["O", 0.3829, 0.3677, 0.9815], ["O", 0.68, 0.2271, 0.7134], ["Sc", 0.1557, 0.6591, 0.9124], ["O", 0.8884, 0.4019, 0.7111], ["Sc", 0.7648, 0.2469, 0.9347], ["O", 0.6966, 0.2264, 0.4836], ["Ti", 0.824, 0.8409, 0.7627], ["O", 0.331, 0.5007, 0.7967], ["O", 0.1389, 0.1173, 0.9819], ["Ti", 0.4641, 0.6103, 0.7172], ["Ti", 0.762, 0.2964, 0.8331], ["O", 0.2779, 0.9415, 0.7411], ["O", 0.4356, 0.4635, 0.4852], ["O", 0.7294, 0.056, 0.961], ["O", 0.5199, 0.3444, 0.5618], ["Sc", 0.0736, 0.3844, 0.5895], ["O", 0.6311, 0.6097, 0.9847], ["O", 0.6203, 0.7125, 0.8676], ["Ti", 0.343, 0.1105, 0.6083], ["O", 0.6752, 0.3778, 0.6468], ["O", 0.8828, 0.9302, 0.8172], ["O", 0.6182, 0.623, 0.4637], ["Sc", 0.7023, 0.7457, 0.6593], ["O", 0.5785, 0.6202, 0.6778], ["Ti", 0.1673, 0.5068, 0.802], ["Sc", 0.5281, 0.1235, 0.8518], ["O", 0.3117, 0.748, 0.9207], ["O", 0.3453, 0.0381, 0.8395], ["O", 0.0374, 0.6986, 0.9574], ["O", 0.5369, 0.1994, 0.9565], ["O", 0.3362, 0.0452, 0.6629], ["O", 0.6911, 0.7826, 0.7913], ["Sc", 0.0352, 0.2685, 0.887], ["O", 0.8542, 0.6253, 0.6491]]}, "definitions": "The barrier for holes is the channel's valence edge less the insulator's, and that for electrons is the insulator's conduction edge less the channel's. By our own rule, the glass's valence edge passes over one filled level for every 20 anions, which in oxides usually puts it 0.2 to 0.7 eV under the highest, and with nitrogen can put it further. Its conduction edge passes over up to as many empty levels that are spread over fewer than ten atoms.", "run_times": ["r²SCAN and HSE06 on the channel's crystal in our DFT code (8 atoms): 26 s on 16 vCPUs (Intel Xeon).", "melt, quench and vibrations of the glass with PET-MAD, 6 runs (108 atoms): 1,281 to 2,616 s each on 4 vCPUs (AMD EPYC, Intel Xeon).", "r²SCAN relaxation of the glass in our DFT code, 6 runs (108 atoms): 129 to 663 s each on 16 vCPUs (AMD EPYC, Intel Xeon).", "levels of the glass in our DFT code, once with HSE06 and twice with dielectric-dependent PBE0, 6 runs (108 atoms): 391 to 522 s each on 16 vCPUs (AMD EPYC, Intel Xeon).", "melt and quench of the insulator on the channel with PET-MAD, 10 runs (220 atoms): 527 to 1,508 s each on 16 vCPUs (AMD EPYC, Intel Xeon).", "r²SCAN relaxation of the stack in our DFT code, 10 runs (220 atoms): 136 to 450 s each on 16 vCPUs (AMD EPYC, Intel Xeon)."]}